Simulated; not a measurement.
{"formula": "Tl2Ba3SrCu2HgO10", "space_group": "I4mm", "property": "orbital make-up of the electronic states", "method": {"name": "r²SCAN+U (U = 3 eV on Cu), with Löwdin's projections of the states", "program": "our DFT code", "known_error": "In our tests on eleven compounds of Cr to Ni, VASP's U, which acts on other orbitals than our DFT code's, gave the d states 1 to 9 points more of the valence edge, in one made the lowest empty state another band's, and moved the d states' centre up by up to 0.4 eV and the anion's p down by up to 0.6 in the five where those were compared, while another choice of orbitals often changes a share by 10 to 60% of itself."}, "notes": ["Our DFT code projects the states on free atoms' orbitals, made orthogonal by Löwdin's method, and our own script averages over energy, so counts and shares are approximate.", "A shell's centre is the mean energy of the middle 80% of its filled states, over all its element's atoms, and its marks are the means around their 10% and 90% points. Its count includes its share of the bonds, so a formally empty shell has one too.", "What a shell has below the lowest energy that is counted, as in the 2s bands of N, O and F, is left out, so its count can be short.", "The U lowers the filled states of the shell that it acts on and raises the empty ones, so these figures depend on its size.", "The shares of the highest filled and the lowest empty state are means over any states that are degenerate with them. Those within 0.3 eV can differ, since a flatter band nearby can outweigh that state.", "The rest of the states lies in shells that aren't named, such as most elements' outer s, or in no orbital, as between the atoms. Most metals' empty p shells aren't projected on, so their neighbours' counts and shares take in part of that weight.", "The empty d shells of Ba and Sr are projected on for the shares, and not for the counts.", "The d shells of Ba and Sr are wide enough to take in part of the neighbours' states, so their weight in the filled states can be too high.", "These states are calculated without spin–orbit coupling, which would split Ba 5p, Hg 5d and Tl 6p.", "The remaining notes are on the crystal's structure and ground state.", "In our tests on ten oxides and oxychlorides of divalent Cu, the gap in r²SCAN with a U missed measured ones by 0.4 eV on average, and was from 1.0 too narrow to 0.4 too wide.", "r²SCAN+U can choose the wrong magnetic order, or give one to a crystal that really has none.", "Where Cu is beyond divalent, the gap and the moments can be false: r²SCAN with a U gave both to LaCuO₃, whose films are paramagnetic metals (Wang et al., arXiv:2504.07369, 2025)."], "caution": "The crystal's structure or ground state is in some doubt; see the notes after the results.", "structure": {"cell": {"a": 3.864, "c": 42.299}, "sites": [["Tl", "2a", 0, 0, 0], ["Tl", "2a", 0, 0, 0.4471], ["Ba", "2a", 0, 0, 0.568], ["Ba", "2a", 0, 0, 0.6575], ["Ba", "2a", 0, 0, 0.7967], ["Sr", "2a", 0, 0, 0.8815], ["Cu", "2a", 0, 0, 0.1128], ["Cu", "2a", 0, 0, 0.3427], ["Hg", "2a", 0, 0, 0.2271], ["O", "2a", 0, 0, 0.0469], ["O", "2a", 0, 0, 0.1804], ["O", "2a", 0, 0, 0.2738], ["O", "2a", 0, 0, 0.4001], ["O", "2a", 0, 0, 0.4953], ["O", "2a", 0, 0, 0.9517], ["O", "4b", 0, 0.5, 0.1129], ["O", "4b", 0, 0.5, 0.3419]], "relaxed_in": "r²SCAN+U (U = 3 eV on Cu)", "starting_structure": "a calculated one from the Materials Project"}, "values": {"filled_shells": {"Tl 6s": {"electrons_per_atom": 1.0, "centre_eV": -6.84, "lower_mark_eV": -7.2, "upper_mark_eV": -4.9}, "Tl 6p": {"electrons_per_atom": 0.7, "centre_eV": -4.4, "lower_mark_eV": -6.4, "upper_mark_eV": -3.1}, "Ba 5p": {"electrons_per_atom": 5.9, "centre_eV": -11.63, "lower_mark_eV": -12.1, "upper_mark_eV": -10.5}, "Cu 3d": {"electrons_per_atom": 9.2, "centre_eV": -3.93, "lower_mark_eV": -5.5, "upper_mark_eV": -1.6}, "Hg 5d": {"electrons_per_atom": 9.6, "centre_eV": -7.81, "lower_mark_eV": -8.1, "upper_mark_eV": -6.8}, "O 2p": {"electrons_per_atom": 5.1, "centre_eV": -3.02, "lower_mark_eV": -5.7, "upper_mark_eV": -1.3}}, "shares_within_0.3_eV_of_the_valence_band_top_percent": {"O 2p": 75, "Cu 3d": 21, "the rest": 4}, "shares_within_0.3_eV_of_the_conduction_band_bottom_percent": {"O 2p": 54, "Tl 6s": 15, "Tl 6p": 8, "Cu 3d": 2, "the rest": 21}, "shares_of_the_highest_filled_state_percent": {"O 2p": 77, "Cu 3d": 19, "the rest": 3}, "shares_of_the_lowest_empty_state_percent": {"O 2p": 52, "Tl 6s": 18, "Cu 3d": 2, "Tl 6p": 1, "the rest": 26}}, "ground_state": {"method": "r²SCAN+U", "program": "our DFT code", "energy_above_hull_meV_per_atom": 11, "magnetic_order": "antiferromagnetic"}, "notes_on_the_results": {"notes": ["Energies are from the valence-band top, and states are counted down to −12 eV, or −17 for Tl 6s, Ba 5p and Hg 5d. A shell may have gaps between its marks, so its centre is a mean and needn't be a level. Weight in a distant band can pull a mark far out, and the centre too.", "The highest energy at which Ba 5p holds most of the states is −11.19 eV, and the next band begins 2.85 eV above that.", "The remaining notes are on the crystal's structure and ground state.", "The electrons with a U may settle in several states, and this is the lowest that a search found in this cell.", "The ground state's band edges weren't searched for again with spin–orbit coupling, so its gap with that may be too wide."]}, "run_times": {"this_property": ["Our DFT code, r²SCAN+U single point with density of states, 2 runs (38 atoms, 6×6×6 k-mesh, 10×10×10 k-mesh for the density of states, spin-polarised): 34 to 49 min each on 16 vCPUs (Intel Xeon).", "Of these, the runs added for the analysis of the shells (methods run: r²SCAN+U) used 13 vCPU-hours.", "Of these, the runs added for the analysis of the band edges (methods run: r²SCAN+U) used 9.1 vCPU-hours.", "A calculation may also rest on runs that weren't added for it."]}}